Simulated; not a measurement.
{"material": "amorphous SiO₂/largely crystalline HfO₂ with an oxide layer of 75% V and 25% Ti", "family": "dipole layers between amorphous silica and largely crystalline hafnia", "design": {"dopant": "V", "codopant": "Ti", "share": 25}, "added_cations_1e14_per_cm2": {"Ti": 1.81, "V": 5.44}, "method": "Learned potentials made this structure. NEP89 quenched the two films, and PET-MAD relaxed them, and then, with every mass set to 25 u, melted the middle of the stack at 5000 K, held it at 3200 K for 4.5 ps, cooled it to 1400 K in 9 ps and then to 100 K, and relaxed it. r²SCAN at 500 eV (PAW, Γ point, dipole correction) then relaxed it for up to 12 steps, towards 0.12 eV/Å. Atoms tagged 0 stayed where the potentials put them, and those tagged 2 moved as one body. The undoped stacks' and crystalline oxides' values were calculated beforehand in the DFT code, with the same PAW files. A threshold shift is the vacuum step of a blank, which is the same stack with a layer of HfO₂, less this stack's.", "check_against_measurements": "This method missed its check: for six elements, differences between mean shifts were 0.32 V off, where 0.25 was allowed and predicting no change gives 0.44. That supports a large change's direction, and not its size. The other quantities are unchecked. Measured with Ti alone, in other stacks: about +0.25 V for 1 nm of its oxide (Maeng et al., Applied Physics Letters 96, 082905, 2010). No measured shift was compared for V.", "limits": "There is no silicon channel, gate metal or fixed charge, and the layer was put at the interface by hand. The potentials have no explicit long-range electrostatics. PET-MAD's energies favour large dipoles more than r²SCAN's do, so it probably exaggerates differences between layers. The slab's free faces can set its gap. The melt's height is fixed by an assumed volume for each oxide, which the added thickness mostly repeats.", "note": "This is one small glass. Its step scatters from glass to glass by 0.6 to 1.2 V, depending on the layer, so only the mean of many is a prediction. A state's shares are as the DFT code divides it among the atoms, and another division would give other shares.", "zero_of_the_shifts": "The blank only adds HfO₂ to HfO₂, which should shift nothing, yet its vacuum step lies 0.26 ± 0.05 V from that of the stack with no layer, for an unknown cause. So the zero of these shifts is unsure by about that much, and those from the blank were mostly more negative than the measured ones. This layer's mean shift is negative from the blank and positive from the stack with no layer, so the calculation doesn't show which way it moves a threshold.", "threshold_shift_of_all_cells_V": {"mean": -0.222, "standard_error": 0.061, "cells": 125, "mean_from_the_stack_with_no_layer": 0.061}, "r2SCAN": {"vacuum_step_hafnia_less_silica_eV": -1.678, "slab_gap_eV": 2.492, "highest_filled_state_shares": {"Si": 0.0, "O": 0.95, "Hf": 0.04, "Ti": 0.0, "V": 0.0}, "lowest_empty_state_shares": {"Si": 0.01, "O": 0.21, "Hf": 0.01, "Ti": 0.03, "V": 0.75}, "threshold_shift_V": 0.305, "largest_force_left_eV_per_angstrom": 0.106, "dopants": {"Ti": {"effective_coordination_number": 5.62, "oxygen_bond_angstrom": 1.976, "share_of_its_oxygens_on_Si": 0.08, "share_of_its_oxygens_on_Hf": 0.92}, "V": {"effective_coordination_number": 3.68, "oxygen_bond_angstrom": 1.714, "share_of_its_oxygens_on_Si": 0.2, "share_of_its_oxygens_on_Hf": 0.45}}, "Si_O_Si_bridges": 44, "oxygens_on_one_Si": 8, "O_O_bonds": 0}, "structure_from_the_learned_potentials": {"cell_angstrom": [10.5, 10.5, 30.0], "elements": "Si Si Si O Si O Si O O O O Si Si Si Si O O Si O Si Si O O Si O Si O O Si O O Si O Si O Si Si O Si Si Si O O O O O O O O Si O O O O Si O O O O O O O O O O O O O O O O O O Hf Hf O O O O O O O O O Hf O O O O O O O O Hf O O O Hf O Hf O O Hf O Hf Hf Hf O O O Hf O O Hf Hf O O Hf O O Hf Hf O O O Hf Hf O O Hf Hf O Hf O O O O Hf Hf O O Hf O O O Ti O O O O O O O O V O V O V O O O O O O V V O O V Ti", "tags": "101111000111011101011101101001101000010001110000010101001001000001010111211112112111222122212111221211221122222222112222112121111211212112121221111111111111111111111111111", "positions_angstrom": [[4.517, 6.11, 10.63], [4.583, 10.281, 6.306], [8.252, 4.582, 17.25], [0.748, 1.835, 11.237], [10.335, 9.098, 12.043], [8.064, 3.984, 10.312], [7.96, 3.932, 8.692], [3.571, 0.845, 5.548], [2.392, 4.998, 7.81], [6.313, 6.308, 14.466], [5.671, 6.924, 9.818], [8.705, 6.687, 11.991], [2.43, 1.911, 6.065], [6.172, 5.866, 12.946], [4.782, 3.047, 10.602], [2.906, 0.757, 10.036], [4.439, 0.126, 7.909], [1.612, 0.141, 13.81], [9.932, 1.533, 7.564], [7.429, 3.308, 11.654], [9.673, 1.388, 11.4], [2.674, 0.782, 12.754], [4.771, 2.489, 9.087], [2.366, 1.548, 11.368], [7.4, 4.086, 18.57], [3.667, 1.329, 8.711], [3.086, 6.45, 9.983], [2.744, 3.464, 5.637], [8.448, 7.494, 6.863], [7.487, 5.928, 16.638], [3.358, 2.847, 11.373], [3.612, 7.319, 6.593], [9.938, 6.666, 15.155], [7.721, 10.218, 6.125], [0.664, 5.128, 5.944], [2.115, 6.365, 8.642], [6.062, 6.389, 8.332], [6.784, 4.372, 12.707], [2.249, 4.91, 6.185], [8.604, 1.15, 8.418], [9.87, 1.815, 5.961], [6.109, 2.409, 11.3], [0.12, 8.68, 10.473], [8.916, 6.679, 10.404], [9.361, 3.34, 5.623], [0.924, 1.578, 5.496], [7.606, 2.42, 8.233], [9.434, 7.773, 8.141], [8.337, 8.736, 5.823], [10.05, 7.44, 9.567], [4.711, 6.505, 7.472], [4.96, 4.6, 10.37], [7.852, 10.403, 7.737], [9.508, 10.467, 12.123], [9.651, 4.77, 6.367], [9.295, 4.494, 7.94], [0.677, 6.346, 9.29], [6.132, 10.405, 5.779], [3.072, 6.178, 5.537], [9.451, 7.928, 12.689], [4.128, 8.732, 6.007], [7.008, 7.414, 7.557], [8.808, 6.131, 6.033], [6.715, 4.896, 8.321], [2.352, 7.602, 7.603], [9.378, 5.379, 12.713], [8.712, 0.802, 5.381], [3.682, 8.16, 13.66], [2.51, 1.845, 7.692], [9.033, 1.067, 9.945], [7.139, 6.875, 12.165], [8.583, 3.455, 16.192], [8.641, 1.656, 24.545], [2.93, 6.816, 20.545], [8.296, 10.422, 20.492], [2.009, 4.975, 20.608], [4.516, 1.605, 20.941], [8.61, 3.407, 22.591], [9.71, 5.273, 20.788], [5.425, 7.699, 16.749], [0.956, 8.642, 24.619], [4.436, 8.654, 20.971], [0.29, 8.638, 17.218], [1.955, 1.634, 20.645], [4.765, 5.144, 23.075], [8.644, 8.649, 24.555], [8.608, 10.396, 22.599], [7.854, 8.987, 16.786], [5.885, 3.398, 22.779], [3.395, 1.649, 24.557], [8.613, 6.907, 22.59], [1.921, 8.59, 20.813], [0.64, 6.901, 22.79], [0.509, 1.595, 19.085], [1.339, 10.219, 19.122], [7.112, 5.103, 20.775], [3.396, 8.64, 24.545], [7.354, 6.898, 24.171], [2.135, 5.197, 17.356], [10.02, 5.153, 23.076], [6.856, 10.139, 19.01], [0.616, 1.813, 17.096], [7.349, 3.402, 24.171], [3.361, 6.878, 22.597], [8.255, 6.887, 20.511], [2.973, 10.343, 20.512], [10.021, 8.648, 23.088], [3.355, 10.401, 22.6], [3.356, 3.389, 22.591], [3.394, 5.136, 24.551], [10.021, 1.65, 23.083], [0.954, 1.651, 24.614], [0.951, 5.15, 24.609], [7.352, 10.4, 24.179], [5.613, 8.528, 19.358], [9.266, 7.648, 18.903], [0.633, 3.4, 22.793], [2.105, 10.396, 24.189], [6.205, 8.646, 24.603], [0.634, 10.398, 22.805], [8.436, 3.493, 20.438], [5.667, 1.425, 19.065], [6.2, 5.149, 24.6], [4.364, 10.369, 19.021], [8.641, 5.157, 24.542], [0.751, 4.933, 18.939], [3.228, 3.26, 20.516], [7.147, 8.603, 20.834], [7.195, 1.797, 20.343], [2.104, 6.892, 24.182], [9.094, 7.394, 16.898], [9.7, 1.55, 20.917], [4.764, 1.65, 23.081], [9.786, 8.85, 20.912], [6.202, 1.655, 24.604], [9.936, 3.343, 19.101], [4.361, 6.783, 19.181], [4.772, 8.644, 23.078], [10.138, 2.298, 15.554], [5.88, 10.399, 22.795], [4.607, 3.283, 18.932], [2.105, 3.396, 24.18], [5.886, 6.894, 22.78], [4.542, 5.028, 20.917], [1.105, 9.296, 13.011], [0.477, 8.564, 19.418], [8.848, 0.73, 15.934], [9.219, 0.358, 18.627], [2.077, 3.231, 18.749], [6.768, 6.82, 19.057], [2.201, 10.179, 15.26], [3.334, 3.068, 16.22], [8.689, 2.424, 12.207], [9.641, 5.434, 17.643], [5.583, 6.244, 16.109], [1.963, 7.436, 15.499], [3.384, 4.037, 17.453], [5.063, 5.048, 17.366], [7.984, 0.174, 17.238], [1.281, 6.916, 19.198], [3.027, 8.768, 17.517], [4.026, 5.85, 15.15], [0.472, 1.235, 14.092], [4.677, 6.159, 12.277], [0.349, 4.107, 14.7], [1.877, 8.88, 16.431], [2.98, 6.85, 14.193], [1.57, 6.107, 13.261], [6.65, 1.294, 17.242], [0.076, 5.588, 14.007], [5.725, 5.277, 19.402]]}, "structure_after_r2SCAN": {"cell_angstrom": [10.5, 10.5, 30.0], "elements": "Si Si Si O Si O Si O O O O Si Si Si Si O O Si O Si Si O O Si O Si O O Si O O Si O Si O Si Si O Si Si Si O O O O O O O O Si O O O O Si O O O O O O O O O O O O O O O O O O Hf Hf O O O O O O O O O Hf O O O O O O O O Hf O O O Hf O Hf O O Hf O Hf Hf Hf O O O Hf O O Hf Hf O O Hf O O Hf Hf O O O Hf Hf O O Hf Hf O Hf O O O O Hf Hf O O Hf O O O Ti O O O O O O O O V O V O V O O O O O O V V O O V Ti", "tags": "101111000111011101011101101001101000010001110000010101001001000001010111211112112111222122212111221211221122222222112222112121111211212112121221111111111111111111111111111", "positions_angstrom": [[4.527, 6.111, 10.628], [4.583, 10.281, 6.306], [8.186, 4.397, 17.371], [0.758, 1.816, 11.286], [10.37, 9.077, 12.028], [8.08, 3.976, 10.31], [7.96, 3.932, 8.692], [3.571, 0.845, 5.548], [2.392, 4.998, 7.81], [6.202, 6.181, 14.535], [5.692, 6.917, 9.826], [8.729, 6.691, 12.035], [2.43, 1.911, 6.065], [6.177, 5.861, 12.97], [4.779, 3.044, 10.604], [2.913, 0.765, 10.053], [4.439, 0.126, 7.909], [1.628, 0.076, 13.838], [9.932, 1.533, 7.564], [7.44, 3.302, 11.647], [9.68, 1.363, 11.404], [2.682, 0.794, 12.814], [4.771, 2.489, 9.087], [2.38, 1.537, 11.404], [7.342, 3.91, 18.698], [3.667, 1.329, 8.711], [3.095, 6.459, 9.977], [2.744, 3.464, 5.637], [8.448, 7.494, 6.863], [7.418, 5.73, 16.736], [3.372, 2.836, 11.402], [3.612, 7.319, 6.593], [9.856, 6.494, 15.249], [7.721, 10.218, 6.125], [0.664, 5.128, 5.944], [2.115, 6.365, 8.642], [6.062, 6.389, 8.332], [6.816, 4.386, 12.692], [2.249, 4.91, 6.185], [8.604, 1.15, 8.418], [9.87, 1.815, 5.961], [6.111, 2.418, 11.3], [0.122, 8.663, 10.46], [8.903, 6.689, 10.441], [9.361, 3.34, 5.623], [0.924, 1.578, 5.496], [7.606, 2.42, 8.233], [9.434, 7.773, 8.141], [8.337, 8.736, 5.823], [10.038, 7.423, 9.57], [4.711, 6.505, 7.472], [4.939, 4.596, 10.357], [7.852, 10.403, 7.737], [9.52, 10.433, 12.117], [9.651, 4.77, 6.367], [9.295, 4.494, 7.94], [0.672, 6.333, 9.293], [6.132, 10.405, 5.779], [3.072, 6.178, 5.537], [9.535, 7.896, 12.724], [4.128, 8.732, 6.007], [7.008, 7.414, 7.557], [8.808, 6.131, 6.033], [6.715, 4.896, 8.321], [2.352, 7.602, 7.603], [9.36, 5.345, 12.73], [8.712, 0.802, 5.381], [3.654, 7.943, 13.837], [2.51, 1.845, 7.692], [9.055, 1.063, 9.941], [7.18, 6.921, 12.308], [8.527, 3.246, 16.343], [8.542, 1.456, 24.674], [2.847, 6.626, 20.671], [8.23, 10.229, 20.621], [1.921, 4.78, 20.724], [4.432, 1.403, 21.062], [8.512, 3.206, 22.72], [9.616, 5.089, 20.926], [5.364, 7.499, 16.845], [0.858, 8.442, 24.747], [4.34, 8.453, 21.104], [0.21, 8.489, 17.325], [1.874, 1.443, 20.781], [4.667, 4.944, 23.204], [8.546, 8.448, 24.683], [8.51, 10.195, 22.728], [7.776, 8.784, 16.944], [5.787, 3.197, 22.907], [3.297, 1.448, 24.686], [8.515, 6.706, 22.718], [1.829, 8.393, 20.94], [0.542, 6.7, 22.918], [0.446, 1.411, 19.208], [1.278, 10.032, 19.243], [7.02, 4.907, 20.908], [3.298, 8.439, 24.674], [7.256, 6.697, 24.3], [2.072, 4.966, 17.468], [9.922, 4.952, 23.205], [6.791, 9.944, 19.148], [0.551, 1.643, 17.21], [7.251, 3.201, 24.3], [3.263, 6.677, 22.726], [8.187, 6.686, 20.636], [2.894, 10.15, 20.643], [9.922, 8.447, 23.217], [3.257, 10.201, 22.729], [3.258, 3.188, 22.72], [3.296, 4.935, 24.68], [9.923, 1.449, 23.212], [0.856, 1.45, 24.742], [0.853, 4.95, 24.738], [7.254, 10.199, 24.308], [5.555, 8.337, 19.513], [9.202, 7.463, 19.025], [0.535, 3.199, 22.921], [2.007, 10.195, 24.317], [6.107, 8.445, 24.732], [0.536, 10.197, 22.934], [8.357, 3.303, 20.564], [5.602, 1.222, 19.188], [6.102, 4.948, 24.729], [4.299, 10.163, 19.162], [8.543, 4.956, 24.671], [0.703, 4.737, 19.04], [3.154, 3.063, 20.637], [7.066, 8.396, 20.974], [7.12, 1.614, 20.461], [2.006, 6.691, 24.311], [9.043, 7.218, 17.02], [9.617, 1.348, 21.043], [4.666, 1.449, 23.21], [9.706, 8.657, 21.038], [6.104, 1.454, 24.733], [9.883, 3.16, 19.251], [4.292, 6.602, 19.313], [4.674, 8.443, 23.207], [10.066, 2.1, 15.667], [5.782, 10.198, 22.923], [4.546, 3.079, 19.044], [2.006, 3.195, 24.309], [5.788, 6.694, 22.909], [4.453, 4.826, 21.031], [1.167, 9.276, 12.952], [0.411, 8.373, 19.533], [8.817, 0.508, 16.055], [9.151, 0.171, 18.744], [2.022, 3.025, 18.871], [6.706, 6.627, 19.178], [2.174, 10.026, 15.279], [3.318, 2.858, 16.338], [8.683, 2.394, 12.201], [9.564, 5.256, 17.775], [5.552, 6.056, 16.201], [1.856, 7.302, 15.636], [3.359, 3.838, 17.563], [4.996, 4.871, 17.492], [7.93, -0.025, 17.36], [1.232, 6.728, 19.29], [2.943, 8.666, 17.575], [3.945, 5.637, 15.309], [0.453, 1.114, 14.178], [4.717, 6.164, 12.262], [0.186, 3.924, 14.74], [1.786, 8.786, 16.506], [2.909, 6.669, 14.389], [1.534, 5.934, 13.419], [6.607, 1.101, 17.38], [-0.001, 5.434, 14.08], [5.651, 5.093, 19.519]]}, "run_times": ["melt and quench of 2 cells with the learned potential PET-MAD, 64 runs (171 atoms): 2,806 to 5,474 s each on 4 vCPUs (AMD EPYC, Intel Xeon).", "r²SCAN relaxation, 127 runs (171 atoms): 115 to 875 s each on 16 vCPUs (AMD EPYC, Intel Xeon).", "HSE06 single point, 4 runs (171 atoms): 516 to 1,240 s each on 16 vCPUs (AMD EPYC, Intel Xeon)."]}